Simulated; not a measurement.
{"formula": "BiMg2O2(PO4)", "space_group": "Pnma", "property": "point defect", "of": {"defect": "Al on Mg's site", "site": ["Mg", "4c", 0.4011, 0.25, 0.1906]}, "method": {"name": "r²SCAN supercell at one k-point, searched from several starting structures in PBEsol, corrected for its size, and set against HSE06's band edges", "program": "VASP 6.6.1, with our DFT code for the band edges and the permittivity, and pydefect 0.10.1 for the correction"}, "notes": ["Charges from +1 to −1 were calculated, in a supercell of 80 atoms whose images lie 9.4 Å apart. There, at one mean-value k-point, away from Γ, VASP relaxed twelve defect structures with PBEsol, and then, with r²SCAN, the best at each charge that the defect held. A relaxation stops, often at its first step in the second functional, once it is predicted to gain under 4 meV more in the first or 8 meV in the second, and that gain is counted. One that runs out of steps may have up to 50 meV left. The size correction (after Kumagai and Oba) uses a static permittivity of 7.6 to 16.2 by axis. Of two sites it is on the one that is lowest at a charge of +1, by 0.14 eV in PBEsol. Its other charges were started only there, and on another site its levels may differ.", "Only the nearest neighbours are listed, so longer bonds may be left out. In such a compound of Bi, HSE06's gap may be too wide as well as too narrow, and the levels' depths err with it. The edges' error also passes into the formation energies of charged states, and of those with a shallow or localised carrier.", "The remaining notes are on the crystal's structure and ground state.", "With spin–orbit coupling a gap in r²SCAN is usually too narrow, so it needn't be nearer the real one than the gap without."], "caution": "The crystal's structure or ground state is in some doubt; see the notes after the results.", "structure": {"cell": {"a": 11.901, "b": 5.286, "c": 7.808}, "sites": [["Bi", "4c", 0.0971, 0.25, 0.0088], ["Mg", "4c", 0.4011, 0.25, 0.1906], ["Mg", "4c", 0.4058, 0.25, 0.7984], ["P", "4c", 0.1983, 0.25, 0.4823], ["O", "4c", 0.2551, 0.25, 0.3068], ["O", "4c", 0.284, 0.25, 0.6274], ["O", "8d", 0.0045, 0.5019, 0.8281], ["O", "8d", 0.1245, 0.0077, 0.4946]], "relaxed_in": "r²SCAN", "starting_structure": "a calculated one from the Materials Project"}, "values": {"host_band_gap_eV": 5.08, "stable_charges": [1, 0], "further_charges_may_be_stable": true, "transition_levels": [{"charges": "+1/0", "above_valence_band_eV": 3.9, "below_conduction_band_eV": 1.18, "kind": "electron localised at the defect"}], "formation_energy_with_fermi_level_at_valence_band_top_eV": {"+1": -1.88, "0": 2.02, "-1": 7.32}, "formation_energy_with_fermi_level_in_mid_gap_eV": 0.66, "growth_for_these_energies": {"favours_the_defect": "most", "chemical_potentials_from_elements_at_0_K_eV": {"Al": -4.99, "Mg": -3.74}, "in_equilibrium_with": ["elemental Bi", "solid BiMgO(PO₄) (structure by analogy)", "solid MgAl₂O₄ from the Materials Project", "solid Mg₃(PO₄)₂ from the Materials Project"]}, "unpaired_electrons": {"+1": 0, "0": 1}, "capture_of_a_carrier": {"charge_before": 0, "captures": "hole", "zero_phonon_line_eV": 3.9, "relaxation_energy_eV": 1.42, "mean_phonon_energy_meV": 43, "huang_rhys_factor": 33.4, "classical_barrier_to_nonradiative_capture_eV": 1.08, "emission_peak_if_radiative_eV": 2.48, "emission_width_at_300_K_eV": 0.7}}, "ground_state": {"method": "r²SCAN", "program": "our DFT code", "energy_above_hull_meV_per_atom": 0, "magnetic_order": "none"}, "notes_on_the_results": {"notes": ["Aligned by the mean electrostatic potential, HSE06's valence-band top lies 0.57 eV below r²SCAN's, and its conduction-band bottom 0.22 eV above r²SCAN's, whose gap is 4.29 eV with the supercell's settings. These values leave out spin–orbit coupling, which narrows the ground state's gap by 0.45 eV. Unless it is said below, a deep level stays put while those edges move, so its depth changes by that edge's shift.", "At the level (+1/0) the electron is localised on a single Bi (one with 4 O neighbours). Its energy is taken from the orbital that it fills, in the distorted cell with that orbital empty, since r²SCAN would spread it out, and moves with the conduction-band bottom from r²SCAN to HSE06. It isn't known whether the defect can turn negative, since no starting structure put a second electron into the first one's distortion.", "At a charge of +1, it has 5 O at 1.79 to 1.94 Å, where Mg had 5 O at 1.96 to 2.07 Å. At a charge of 0 the defect has the localised electron. 66% of its orbital is on one Bi, with 14% in all on two O nearby. The Bi's 4 bonds to O, of 2.24 Å, change by between −0.03 and +0.46 Å. The Bi moves 0.37 Å relative to those neighbours.", "At a charge of −1 it or the atoms near it can rearrange, but the best such structure that was found misses being stable by 0.22 eV where it comes nearest: it has 5 O at 1.79 to 2.03 Å, where Mg had 5 O at 1.96 to 2.07 Å.", "At a charge of 0 the defect can capture a hole from the valence-band top, which frees 3.90 eV. The atoms then move, by 5.2 amu^½ Å in mass-weighted distance, and give 1.42 eV to phonons, so the emission peaks at 2.48 eV. Of that relaxation, 0.29 eV is the correction for the cell's size, mostly for the ions' polarisation beyond it. The motion and its forces are only those within the cell. By the forces that set off that motion, the phonons' mean energy is 43 meV, and so the Huang–Rhys factor is 33. That makes the band 0.58 eV wide at half its height in the cold, and 0.70 eV at 300 K. The two states' parabolas cross 1.1 eV up, which is the classical barrier to capture without light. Any error in HSE06's gap passes into these energies. Stiff modes rule the phonons' mean energy, so the Huang–Rhys factor is a lower bound. The hole is taken from its band's edge, though by this method it first traps itself in this crystal, by 0.78 eV, which would lower the zero-phonon line by as much. In our tests in GaN, this method's emission peaks were 0.15 to 0.9 eV too low.", "By this method an electron also traps itself in the perfect crystal, by 0.45 eV, so no more than the rest of its depth binds it to the defect.", "O₂ is taken as no richer than at 1000 K and 1 bar, and all else is at 0 K. With the Fermi level less than 1.88 eV above the valence-band top its energy is below zero, so it would form until it had pushed the Fermi level back.", "The remaining notes are on the crystal's structure and ground state.", "The ground state's band edges weren't searched for again with spin–orbit coupling, so its gap with that may be too wide.", "Without spin–orbit coupling, a wide gap in r²SCAN of an oxide of Bi is typically within about 10% of the measured edge of absorption."], "on_the_method": {"known_error": "Twenty donors' levels were 0.15 eV from measured ones on average, but the seven deeper than 0.1 eV were 0.4 off and the worst 1.4; formation energies were 0.5 eV off for Schottky and Frenkel pairs, nearly all in halides, and a like calculation of neutral oxygen vacancies was 0.8 eV off."}}, "run_times": {"this_property": ["Our DFT code, r²SCAN single point (40 atoms, 24 k-points): 18 s on 4 vCPUs (AMD EPYC).", "Our DFT code, HSE06 single point with band energies (40 atoms, 18 k-points, bands at 3 k-points): 3.0 min on 16 vCPUs (AMD EPYC).", "Our DFT code, r²SCAN single point with band energies (40 atoms, 54 k-points, bands at 4 k-points): 22 s on 16 vCPUs (Intel Xeon).", "Our DFT code, r²SCAN DFPT Γ-point phonons, permittivity and Born charges with their ground state (40 atoms, 24 k-points, further k-points of its own for the field's response): 3.3 min on 16 vCPUs (AMD EPYC).", "pydefect, finite-size charge corrections, 18 runs: 2 to 5 s each on 4 vCPUs, summing to 47 s.", "Its runs, timed or not, include those on the perfect crystal, and any on an element, but not those behind its hull of competing phases."]}}